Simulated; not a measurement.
{"material": "Fm-3m NdTe(100) on Fm-3m TiC(100)", "family": "joints between two conductors", "design": {"substrate": "TiC", "film": "NdTe", "fit": 1}, "method": "One abrupt interface between two stoichiometric slabs in vacuum, at 0 K, with the film strained to the substrate. Indices are on the axes of each space group's standard setting. Each crystal was relaxed beforehand in r²SCAN+rVV10 in VASP. The learned potential PET-MAD ranked its faces and endings, and with D3 chose the arrangement, and but for magnetic metals and some other magnets set the film's thinning and inner displacements and each slab's far face, which DFT holds as they are. r²SCAN+rVV10 in our DFT code (PAW, 480 eV, dipole correction) relaxed up to 6 Å on each side of the interface, and the same atoms of each slab alone, for up to three pairs of endings. The values are those of the pair with the highest work of separation less the cost of its two cuts, which is the potential's less what the bare slabs gain in DFT.", "check_against_measurements": {"summary": "The works were compared with published values for 30 pairs. The 6 pairs of solid elements, whose values rest on estimated surface energies, were 0.27 J/m² off (root mean square), but the 24 of a metal on a carbide, nitride or boride, mostly measured as liquid drops and then raised by 28% (the median by which the solid metals' calculated surface energies exceed their liquids' measured surface tensions), were 1.3 J/m² too high on average, and their differences hardly beat predicting none (1.15 against 1.26 J/m²). The work functions of 41 faces, nearly all of elements, were 0.31 eV off, and 0.11 eV too low on average. Works between other compounds, and the distance, are unchecked. About a fifth of the library was added after this comparison: most of its magnets, ordered alloys and semimetals, every crystal of over 24 atoms, and those with Pr, Nd or a noble gas.", "properties": {"work of separation": {"bar": "missed, with an error in a change of 1.18 J/m², against a bar of 0.45 and 1.44 for predicting no change", "least_change_taken_as_resolved": "1.45 J/m²"}, "contact potential": {"bar": "missed, with an error in a change of 0.41 eV, against a bar of 0.30 and 0.82 for predicting no change", "least_change_taken_as_resolved": "0.45 eV"}}}, "warnings": ["The 4f electrons of Nd are held in the core, as for a trivalent atom, by pslibrary's PAW files with an added f projector that was set by agreement with VASP.", "Nothing tests how far the two crystals would react in time, or whether this interface could be grown. Other faces, endings or oxygen contents can give very different values."], "caution": "Some of these results are doubtful; see the notes after them.", "substrate": {"formula": "TiC", "space_group": "Fm-3m", "lattice_lengths_A": [4.326, 4.326, 4.326], "face": "(100)", "cells_in_the_ending": 1, "outer_planes_before_relaxing": "TiC, TiC at 2.2 Å", "on_the_relaxed_bare_face": "each element's outermost atom lies at a depth of 0.0 Å for C and 0.1 Å for Ti", "bare_work_function_eV": 4.63}, "film": {"formula": "NdTe", "space_group": "Fm-3m", "lattice_lengths_A": [6.339, 6.339, 6.339], "face": "(100)", "cells_in_the_ending": 1, "outer_planes_before_relaxing": "NdTe, NdTe at 3.2 Å", "on_the_relaxed_bare_face": "each element's outermost atom lies at a depth of 0.0 Å for Te and 0.8 Å for Nd", "note": "The lattice lengths are the unstrained crystal's, and the bare levels the strained film's.", "bare_work_function_eV": 3.53}, "fit": "1 cell of NdTe(100) on 2 of TiC(100), with [01-1] along [001], in 18.7 Å² and 32 atoms; the film is strained by −3.5% and −3.5% in the plane and +0.6% along its normal", "values": {"work_of_separation_J_per_m2": 1.18, "shortest_distance_across_A": 2.5, "contact_potential_eV": -1.1}, "standard_errors": {}, "definitions": {"work_of_separation_J_per_m2": "The energy to part the interface into two relaxed slabs, with the film still strained.", "shortest_distance_across_A": "The shortest distance between an atom of the substrate and one of the film.", "contact_potential_eV": "The film's work function less the substrate's, on the bare faces that join."}, "search": ["the learned potential PET-MAD, with D3's dispersion, relaxed 32 placings, and has a work of separation of 1.67 J/m² for this one", "TiC ends, before relaxing and in one cell of its face, in TiC, TiC at 2.2 Å", "NdTe ends, before relaxing and in one cell of its face, in NdTe, NdTe at 3.2 Å", "the potential has no spin, and was given La in place of Nd"], "other_endings": [], "bonding": "shortest distance across 2.50 Å (Nd–C, the film's atom first); contacts within 1.17 times their covalent radii and 0.7 Å of both atoms' shortest: Nd–C 5.3 per nm² at 2.50 Å", "structure": {"cell_A": [[3.059, 3.059, 0.0], [-3.059, 3.059, 0.0], [0.0, 0.0, 38.4]], "symbols": "Ti C Ti C Ti C Ti C Ti C Ti C Ti C Ti C Ti C Ti C Ti C Ti C Nd Te Nd Te Nd Te Nd Te", "substrate_atoms": 24, "positions_from_the_learned_potential_A": [[1.53, 1.53, 6.9], [3.06, 3.06, 6.8], [-0.0, 0.0, 8.99], [1.53, 1.53, 8.97], [1.53, 1.53, 11.14], [-0.0, 6.12, 11.13], [0.0, 0.0, 13.28], [-1.53, 4.59, 13.3], [-1.53, 4.59, 15.42], [0.0, 6.11, 15.47], [-3.06, 3.06, 17.49], [1.53, 1.53, 17.65], [1.53, 4.59, 6.9], [-0.0, 3.06, 6.8], [-0.0, 3.06, 8.99], [1.53, 4.59, 8.97], [-1.53, 1.53, 11.14], [-0.0, 3.06, 11.13], [0.0, 3.06, 13.28], [1.53, 4.59, 13.3], [-1.53, 1.53, 15.4], [0.0, 3.06, 15.47], [0.0, 3.06, 17.5], [-1.53, 1.53, 17.81], [-1.47, 4.6, 31.0], [-1.47, 1.54, 31.6], [-1.47, 1.53, 28.18], [-1.47, 4.59, 27.89], [-1.47, 4.59, 24.71], [-1.47, 1.53, 24.78], [-1.49, 1.54, 20.32], [-1.49, 4.6, 21.48]], "relaxed_positions_A": [[1.53, 1.53, 6.9], [3.06, 3.06, 6.8], [-0.0, 0.0, 8.99], [1.53, 1.53, 8.97], [1.53, 1.53, 11.14], [-0.0, 6.12, 11.13], [-0.0, 0.0, 13.28], [-1.53, 4.59, 13.3], [-1.53, 4.59, 15.43], [0.0, 6.12, 15.48], [-3.06, 3.06, 17.52], [1.53, 1.53, 17.6], [1.53, 4.59, 6.9], [-0.0, 3.06, 6.8], [-0.0, 3.06, 8.99], [1.53, 4.59, 8.97], [-1.53, 1.53, 11.14], [-0.0, 3.06, 11.13], [-0.0, 3.06, 13.28], [1.53, 4.59, 13.31], [-1.53, 1.53, 15.4], [0.0, 3.06, 15.48], [0.0, 3.06, 17.52], [-1.53, 1.53, 17.83], [-1.49, 4.6, 30.54], [-1.49, 1.54, 31.14], [-1.49, 1.53, 27.71], [-1.49, 4.59, 27.43], [-1.49, 4.59, 24.39], [-1.49, 1.53, 24.25], [-1.5, 1.53, 20.34], [-1.5, 4.59, 21.21]], "largest_force_eV_per_A": 0.054}, "notes_on_the_results": {"warnings": ["In the joined cell, through much of the slab of NdTe, some distances between neighbours have changed by about 0.3 Å beyond any strain, so it may no longer have the structure that is named."]}, "run_times": ["structure search with the learned potential PET-MAD and D3 (32 atoms): 87 s on 16 vCPUs (AMD EPYC).", "r²SCAN+rVV10 relaxation of a slab in our DFT code, 3 runs (8 to 32 atoms): 20 to 57 s each on 16 vCPUs (AMD EPYC, Intel Xeon).", "r²SCAN+rVV10 single point of a slab in our DFT code, 3 runs (8 to 32 atoms): 13 to 56 s each on 16 vCPUs (AMD EPYC)."]}